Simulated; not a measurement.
{"formula": "La2Y2Mg", "space_group": "C2/m", "property": "Bader charges", "method": {"name": "r²SCAN, with Bader's analysis of the density", "program": "our DFT code", "known_error": "In our tests on over 100 crystals, our DFT code's and VASP's mean charges of an element differed by 0.01 e in the median, and by about 0.3 e at most, in perchlorates, where our DFT code's match a calculation with all the electrons."}, "notes": ["A Bader charge is not an oxidation state: in a salt it's usually smaller, and in an alloy it also counts how the atoms share the space.", "Our own script averages the atoms' charges, and gives any maximum of the density on a bond between two like atoms of a non-metal or metalloid to those atoms.", "Electrons between the atoms, as in an electride, count as an atom's unless the density has a maximum there."], "structure": {"cell": {"a": 16.593, "b": 5.786, "c": 3.556, "beta": 102.07}, "sites": [["La", "4i", 0.3929, 0, 0.1716], ["Y", "4i", 0.193, 0, 0.4863], ["Mg", "2a", 0, 0, 0]], "relaxed_in": "r²SCAN", "starting_structure": "a calculated one from the Alexandria database"}, "values": {"mean_charges_e": {"La": 0.03, "Y": 0.26, "Mg": -0.59}, "mean_basin_volumes_Å3": {"La": 37.1, "Y": 30.4, "Mg": 31.9}}, "ground_state": {"method": "r²SCAN", "program": "our DFT code", "energy_above_hull_meV_per_atom": 90, "magnetic_order": "none"}, "run_times": {"this_property": ["Our DFT code, r²SCAN single point with Bader charges (5 atoms, 560 k-points): 16 s on 4 vCPUs (AMD EPYC)."]}}